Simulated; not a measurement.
{"formula": "TiS2", "space_group": "I4/m", "property": "orbital make-up of the electronic states", "method": {"name": "r²SCAN, with Löwdin's projections of the states", "program": "our DFT code", "known_error": "In our tests on 61 crystals, our DFT code and VASP agreed within 0.05 eV on a centre and 1 point on a share nine times in ten, but another choice of orbitals often changes a share by 10 to 60% of itself, and typically moves a centre by 0.1 eV, or by 0.3 for an early metal's d and 0.7 for a metal's p."}, "notes": ["Our DFT code projects the states on free atoms' orbitals, made orthogonal by Löwdin's method, and our own script averages over energy, so counts and shares are approximate.", "A shell's centre is the mean energy of the middle 80% of its filled states, over all its element's atoms, and its marks are the means around their 10% and 90% points. Its count includes its share of the bonds, so a formally empty shell has one too.", "Energies are from the valence-band top, and states are counted down to −17 eV. A shell may have gaps between its marks, so its centre is a mean and needn't be a level. Weight in a distant band can pull a mark far out, and the centre too.", "The shares of the highest filled and the lowest empty state are means over any states that are degenerate with them. Those within 0.3 eV can differ, since a flatter band nearby can outweigh that state.", "The rest of the states lies in shells that aren't named, such as most elements' outer s, or in no orbital, as between the atoms. Most metals' empty p shells aren't projected on, so their neighbours' counts and shares take in part of that weight."], "structure": {"cell": {"a": 12.573, "c": 3.424}, "sites": [["Ti", "8h", 0.166, 0.3316, 0], ["S", "8h", 0.0385, 0.666, 0], ["S", "8h", 0.3043, 0.6472, 0]], "relaxed_in": "r²SCAN", "starting_structure": "a calculated one from the Open Quantum Materials Database"}, "values": {"filled_shells": {"Ti 3d": {"electrons_per_atom": 2.6, "centre_eV": null, "lower_mark_eV": null, "upper_mark_eV": -1.1}, "S 3p": {"electrons_per_atom": 4.6, "centre_eV": -2.71, "lower_mark_eV": -4.5, "upper_mark_eV": -0.9}}, "shares_within_0.3_eV_of_the_valence_band_top_percent": {"S 3p": 85, "Ti 3d": 13, "the rest": 2}, "shares_within_0.3_eV_of_the_conduction_band_bottom_percent": {"Ti 3d": 79, "S 3p": 17, "the rest": 5}, "shares_of_the_highest_filled_state_percent": {"S 3p": 87, "Ti 3d": 11, "the rest": 1}, "shares_of_the_lowest_empty_state_percent": {"Ti 3d": 79, "S 3p": 15, "the rest": 6}}, "ground_state": {"method": "r²SCAN", "program": "our DFT code", "energy_above_hull_meV_per_atom": 55, "magnetic_order": "none"}, "notes_on_the_results": {"notes": ["Part of Ti 3d lies far down, among the s bands, which pull its lower mark down to −7.8 eV, and can pull its centre too, which comes out at −2.97 eV, so neither is given as a value.", "The remaining notes are on the crystal's structure and ground state.", "The crystal lies 55 meV per atom above another structure of this formula, one from the Materials Project in space group P-3m1.", "At its size, the gap in r²SCAN is typically 20 to 40% too narrow, by our tests, and can be under half the real one."]}, "run_times": {"this_property": ["Our DFT code, r²SCAN single point with density of states (12 atoms, 9×9×9 k-mesh, 17×17×17 k-mesh for the density of states): 66 s on 16 vCPUs (AMD EPYC)."]}}